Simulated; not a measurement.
{"formula": "HfZr2Ni2AuZn3", "space_group": "Amm2", "property": "Mössbauer parameters", "of": {"nucleus": "197Au"}, "method": {"name": "r²SCAN", "program": "dft", "known_error": "Those of linear gold(I) were 11 to 38% too small, and those of square-planar gold(III) up to 1.9 mm/s off, most of all where the measured one is near zero."}, "notes": ["Spin–orbit coupling is left out, which can move the gradients at and beside Hf and Au. In our tests it moved some heavy elements' by next to nothing, and Bi's in Bi₂Se₃ by over half.", "The line was fitted to shifts from −1.47 to +2.45 mm/s, so one outside that range may be further off."], "values": {"sites": {"Au": {"isomer_shift_mm_per_s": null, "quadrupole_splitting_mm_per_s": 1.8, "Vzz_1e21_V_per_m2": 16.9, "asymmetry": 0.1, "Vzz_axis": "along a"}}}, "structure": {"cell": {"a": 3.425, "b": 12.126, "c": 7.028}, "sites": [["Hf", "2a", 0, 0, 0], ["Zr", "4d", 0, 0.2048, 0.3867], ["Ni", "4e", 0.5, 0.1656, 0.0902], ["Au", "2a", 0, 0, 0.5921], ["Zn", "2b", 0.5, 0, 0.3121], ["Zn", "4e", 0.5, 0.1388, 0.7308]], "relaxed_in": "r²SCAN", "starting_structure": "a calculated one from the Open Quantum Materials Database"}, "ground_state": {"method": "r²SCAN", "program": "dft", "energy_above_hull_meV_per_atom": 5, "magnetic_order": "none"}, "notes_on_the_results": {"notes": ["The parameters are for atoms at rest. Velocities are for the γ ray of 77.3 keV. The splitting has the sign of eQVzz, for the ground level's tabulated quadrupole moment Q of +547 mb (Stone, IAEA, INDC(NDS)-0833, 2021).", "At Au the isomer shift comes out as +5.39 mm/s.", "By Löwdin's projections in the DFT code, Au's d orbitals hold 9.63 electrons, and dxy + dx²−y² − (dxz + dyz)/2 − dz² is −0.07, with z along the axis of Vzz. These counts move charge from anions to cations, so they compare only between sites with like neighbours, and to about 0.03 electron. A positive imbalance makes Vzz more positive, but uneven p orbitals, which aren't counted, often outweigh it.", "The isomer shift is against a source in Pt, from the density at the nucleus by a straight line that is fitted to the measured shifts of 12 sites. It misses those by nearly a fifth of their range, so the shift isn't given as a value."]}, "run_times": {"this_property": ["r²SCAN single point with electric field gradients (9 atoms, 2,880 k-points): 3.9 min on 4 vCPUs (Intel Xeon).", "r²SCAN single point with electric field gradients on a coarser k-mesh as a check (9 atoms, 1,344 k-points): 78 s on 4 vCPUs (Intel Xeon).", "r²SCAN single point (9 atoms, 600 k-points): 62 s on 4 vCPUs (AMD EPYC).", "Together these used 25 vCPU-minutes."]}}